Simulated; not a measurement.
{"formula": "YAgGa2Al2", "space_group": "P-3m1", "property": "relaxed structure and formation energy", "method": {"name": "r²SCAN", "program": "dft", "known_error": "On alloys and other crystals with few anions or none in our tests, it missed measured formation enthalpies by 0.05 eV per atom and volumes by 1.5% on average. Its competing phases and elements may have used any of our builds. Put on one zero, their energies agreed within 0.13 meV per atom in nine of ten, but about one magnetic run in fifty ended in another state."}, "notes": ["A learned potential took the relaxation's first steps, and DFT finished it. No distortion of lower symmetry was looked for, except any that an order of spins or orbitals brings, so the crystal may be unstable against one.", "The hull is built from a list of measured and predicted phases of these elements, in the same method. Most of those were relaxed by a learned potential and then loosely by DFT, which in a few left the potential's cell as it was.", "In our tests the cohesive energies of 22 transition metals missed by 0.4 eV per atom on average, and a compound carries its elements' errors in proportion.", "The states at the Fermi level are averaged over about 0.1 eV.", "The formation energy is relative to hcp Y (ferromagnetic in r²SCAN, unlike the real metal; the moments lower that metal by about 40 meV per Y atom), fcc Ag, α-Ga and fcc Al.", "Our list of phases has no other structure of this formula, so none was compared."], "values": {"formation_energy_eV_per_atom": -0.336, "energy_above_hull_meV_per_atom": 81, "cohesive_energy_eV_per_atom": 3.64, "band_gap_eV": 0.0, "states_at_fermi_level_per_eV_per_atom": 0.17, "unenhanced_sommerfeld_coefficient_mJ_per_K2_per_mol_of_atoms": 0.39, "density_g_per_cm3": 5.83, "volume_Å3_per_atom": 18.52, "magnetic_order": "none", "dimensions_of_bonding": 3, "is_polar": false, "nearest_neighbours_Å": {"Ga–Al": 2.56, "Ag–Al": 2.82, "Y–Ga": 3.0}, "neighbours": {"Y": "6 Ga at 3.00 Å, 6 Al at 3.28 Å and 2 Ag at 3.39 Å", "Ag": "6 Al at 2.82 Å, 6 Ga at 3.06 Å and 2 Y at 3.39 Å", "Ga": "4 Al (3 at 2.56 and 1 at 3.04 Å), 3 Y at 3.00 Å and 3 Ag at 3.06 Å", "Al": "4 Ga (3 at 2.56 and 1 at 3.04 Å), 3 Ag at 2.82 Å and 3 Y at 3.28 Å"}, "shortest_distances_of_other_pairs_Å": {"Al–Al": 3.59}, "lowest_mixture_of_other_formulas": [{"formula": "YAgGa2Al", "space_group": "I-4m2", "share_of_atoms": 0.833, "formation_energy_eV_per_atom": -0.5, "structure_is_from": "Alexandria"}, {"formula": "Al", "share_of_atoms": 0.167}], "energy_above_that_mixture_meV_per_atom": 81}, "structure": {"cell": {"a": 4.347, "c": 6.789}, "sites": [["Y", "1a", 0, 0, 0], ["Ag", "1b", 0, 0, 0.5], ["Ga", "2d", "1/3", "2/3", 0.241], ["Al", "2d", "1/3", "2/3", 0.6886]], "relaxed_in": "r²SCAN", "before_relaxation": {"source": "a calculated one from the Alexandria database", "space_group": "P-3m1", "cell": {"a": 4.44, "c": 6.657}, "sites": [["Y", "1a", 0, 0, 0], ["Ag", "1b", 0, 0, 0.5], ["Ga", "2d", "1/3", "2/3", 0.2431], ["Al", "2d", "1/3", "2/3", 0.6915]]}}, "notes_on_the_results": {"notes": ["No lower state came from starting with parallel spins.", "Its electrons could fill whole bands, but these overlap the next by at least 1.01 eV."]}, "run_times": {"relaxation_and_ground_state": ["The learned potential PET-MAD, first guess at the structure, which DFT may not use (6 atoms): 11 s on 4 vCPUs (AMD EPYC).", "r²SCAN single point, 5 runs (6 atoms): from 7 s (108 k-points, spin-polarised) to 10 s (384 k-points, spin-polarised, light settings) on 4 vCPUs (AMD EPYC), summing to 43 s.", "r²SCAN relaxation (6 atoms, 450 k-points, 6 steps): 11 s on 4 vCPUs (AMD EPYC).", "r²SCAN single point with band energies (6 atoms, 450 k-points, bands at 254 k-points): 17 s on 4 vCPUs (AMD EPYC).", "Together these used 5.5 vCPU-minutes."]}}